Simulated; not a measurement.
{"material": "amorphous SiO₂/largely crystalline HfO₂ with an oxide layer of 50% Mo and 50% Yb", "family": "dipole layers between amorphous silica and largely crystalline hafnia", "design": {"dopant": "Yb", "codopant": "Mo", "share": 50}, "added_cations_1e14_per_cm2": {"Mo": 3.63, "Yb": 3.63}, "method": "Learned potentials made this structure. NEP89 quenched the two films, and PET-MAD relaxed them, and then, with every mass set to 25 u, melted the middle of the stack at 5000 K, held it at 3200 K for 4.5 ps, cooled it to 1400 K in 9 ps and then to 100 K, and relaxed it. r²SCAN in VASP at 420 eV (PAW, Γ point, dipole correction) then relaxed it for up to 12 steps, towards 0.12 eV/Å. Atoms tagged 0 stayed where the potentials put them, and those tagged 2 moved as one body. A threshold shift is the vacuum step of a blank, which is the same stack with a layer of HfO₂, less this stack's. The learned potential is poor for open 4f shells, so it melted Lu in place of Yb, and only the DFT relaxation tells the two apart. There Yb is trivalent, with its 4f electrons held in the core, so their levels are left out of the gap. Our DFT code has no PAW file of Eu, Gd or Yb with 4f in the core, so VASP calculated these cells. The undoped ones are our DFT code's.", "check_against_measurements": "This method missed its check: for six elements, differences between mean shifts were 0.32 V off, where 0.25 was allowed and predicting no change gives 0.44. That supports a large change's direction, and not its size. The other quantities are unchecked. No measured shift was compared for Mo. No measured shift was compared for Yb.", "limits": "There is no silicon channel, gate metal or fixed charge, and the layer was put at the interface by hand. The potentials have no explicit long-range electrostatics. PET-MAD's energies favour large dipoles more than r²SCAN's do, so it probably exaggerates differences between layers. The slab's free faces can set its gap. The melt's height is fixed by an assumed volume for each oxide, which the added thickness mostly repeats.", "note": "This is one small glass. Its step scatters from glass to glass by 0.6 to 1.2 V, depending on the layer, so only the mean of many is a prediction. A state's shares are of its weight inside VASP's PAW spheres, and another division would give other shares.", "zero_of_the_shifts": "The blank only adds HfO₂ to HfO₂, which should shift nothing, yet its vacuum step lies 0.26 ± 0.05 V from that of the stack with no layer, for an unknown cause. So the zero of these shifts is unsure by about that much, and those from the blank were mostly more negative than the measured ones. This layer's mean shift is negative from the blank and positive from the stack with no layer, so the calculation doesn't show which way it moves a threshold.", "threshold_shift_of_all_cells_V": {"mean": -0.118, "standard_error": 0.078, "cells": 128, "mean_from_the_stack_with_no_layer": 0.147}, "r2SCAN": {"vacuum_step_hafnia_less_silica_eV": -1.448, "slab_gap_eV": 2.182, "highest_filled_state_shares": {"Si": 0.01, "O": 0.95, "Hf": 0.01, "Mo": 0.01, "Yb": 0.02}, "lowest_empty_state_shares": {"Si": 0.01, "O": 0.24, "Hf": 0.04, "Mo": 0.71, "Yb": 0.0}, "threshold_shift_V": -0.092, "largest_force_left_eV_per_angstrom": 0.184, "dopants": {"Mo": {"effective_coordination_number": 4.34, "oxygen_bond_angstrom": 1.821, "share_of_its_oxygens_on_Si": 0.32, "share_of_its_oxygens_on_Hf": 0.32}, "Yb": {"effective_coordination_number": 5.5, "oxygen_bond_angstrom": 2.222, "share_of_its_oxygens_on_Si": 0.32, "share_of_its_oxygens_on_Hf": 0.59}}, "Si_O_Si_bridges": 39, "oxygens_on_one_Si": 18, "O_O_bonds": 0}, "structure_from_the_learned_potentials": {"cell_angstrom": [10.5, 10.5, 31.0], "elements": "Si O Si O O O O Si Si Si O Si Si O O O O O Si O O O Si Si O O Si O O Si Si O Si O O O O O Si O O Si O O O O O Si Si O O O O Si Si O O O O O O Si Si O O O O Si O Si O O O Hf Hf O Hf Hf O Hf Hf O O O O O O O O O Hf Hf Hf O O O O O O O Hf Hf Hf Hf O O O O Hf O O O Hf O O Hf O O O O O Hf O O O O O Hf O O O O Hf O Hf Hf Hf Hf O O O O O Hf O O Mo O O O O O O O O O Mo Yb O O Yb O Mo O O Yb O Mo O Yb", "tags": "11111001000011011001110101010110000100111000010100101100000111001011101122211121121121111122211112121112121211111212221211212212111211111211122111111111111111111111111111", "positions_angstrom": [[6.935, 5.514, 10.068], [7.084, 2.51, 15.147], [1.109, 3.986, 11.125], [1.689, 7.056, 13.033], [7.345, 0.173, 10.347], [4.228, 0.771, 6.404], [3.615, 0.023, 8.759], [9.823, 6.373, 10.459], [8.544, 1.323, 6.52], [1.654, 8.799, 7.025], [7.317, 7.693, 6.502], [6.32, 3.353, 6.557], [6.376, 3.922, 14.624], [6.867, 3.893, 10.121], [10.498, 6.438, 8.946], [6.16, 8.34, 13.983], [8.341, 5.766, 10.791], [3.289, 8.769, 6.856], [4.272, 9.977, 7.374], [4.464, 7.236, 12.482], [8.743, 9.81, 12.771], [10.386, 5.304, 17.537], [1.027, 1.058, 6.236], [5.66, 2.941, 9.6], [3.034, 5.487, 8.421], [5.398, 1.668, 10.562], [7.544, 6.204, 7.144], [9.731, 7.858, 11.124], [8.376, 9.32, 8.385], [6.166, 0.501, 11.395], [3.974, 4.801, 15.765], [3.107, 3.1, 7.531], [0.102, 6.146, 7.366], [7.594, 2.522, 5.972], [7.888, 10.376, 6.105], [0.285, 2.616, 11.512], [9.104, 5.886, 6.837], [1.35, 9.315, 8.566], [0.488, 1.042, 11.187], [9.861, 0.373, 10.245], [2.246, 4.27, 12.308], [2.081, 4.222, 8.066], [1.308, 1.248, 7.841], [0.946, 4.78, 7.058], [2.177, 1.953, 5.458], [3.21, 3.42, 15.862], [8.712, 1.345, 8.165], [5.704, 8.296, 12.421], [7.343, 9.203, 7.105], [6.665, 4.953, 6.564], [6.553, 0.983, 12.913], [1.139, 9.95, 5.978], [5.207, 9.704, 11.731], [3.962, 5.385, 9.77], [8.544, 0.18, 9.289], [5.803, 9.532, 7.496], [6.145, 2.661, 8.035], [0.892, 7.412, 6.716], [7.179, 6.339, 8.723], [0.329, 7.587, 19.201], [1.486, 3.778, 9.54], [10.47, 1.439, 17.532], [2.012, 0.276, 8.953], [4.918, 3.121, 5.72], [2.946, 6.078, 10.809], [10.025, 1.533, 5.876], [1.888, 0.881, 10.401], [8.641, 8.296, 12.275], [4.3, 3.794, 9.802], [3.613, 2.255, 6.23], [5.386, 6.038, 10.252], [7.111, 7.949, 11.658], [1.963, 9.663, 23.693], [8.969, 7.991, 24.824], [0.23, 5.555, 23.215], [0.187, 1.209, 22.458], [8.989, 2.636, 22.617], [7.36, 6.956, 14.782], [8.979, 4.565, 23.721], [3.846, 4.543, 19.938], [5.453, 7.554, 20.844], [7.22, 6.746, 24.952], [7.037, 8.787, 21.095], [7.231, 1.262, 22.455], [5.467, 1.599, 24.398], [1.618, 9.487, 20.361], [8.92, 1.72, 20.66], [9.105, 1.657, 16.745], [9.369, 9.589, 20.82], [5.594, 4.633, 15.902], [3.71, 0.264, 24.231], [7.211, 0.263, 24.242], [5.467, 8.0, 24.817], [3.069, 7.622, 18.929], [3.564, 3.743, 21.96], [10.469, 10.492, 18.346], [1.972, 1.624, 20.755], [3.722, 9.186, 25.534], [5.47, 3.444, 20.515], [8.97, 1.595, 24.414], [0.177, 0.634, 20.362], [3.245, 1.894, 17.203], [3.527, 0.205, 20.528], [3.73, 5.558, 23.214], [1.988, 5.387, 19.881], [1.969, 1.599, 24.396], [8.889, 5.451, 19.704], [1.958, 7.092, 23.017], [7.051, 4.559, 19.862], [3.725, 1.252, 22.445], [8.418, 7.9, 18.786], [8.471, 7.39, 16.443], [1.947, 2.615, 22.609], [5.48, 4.572, 23.711], [7.221, 3.282, 18.349], [0.209, 0.261, 24.241], [5.46, 7.092, 23.011], [3.719, 6.744, 24.954], [7.342, 5.094, 14.127], [0.215, 9.181, 25.542], [10.231, 1.797, 14.318], [7.182, 8.868, 17.512], [7.209, 9.184, 25.542], [5.472, 0.821, 20.666], [1.979, 4.569, 23.712], [0.22, 6.74, 24.96], [7.398, 3.763, 21.93], [7.235, 5.556, 23.213], [0.215, 3.721, 21.911], [1.303, 1.361, 16.576], [3.382, 3.178, 18.624], [5.468, 9.664, 23.682], [7.112, 1.719, 17.171], [0.191, 6.52, 21.39], [7.433, 0.207, 20.608], [8.923, 7.548, 20.813], [5.465, 2.552, 22.365], [1.966, 7.995, 24.822], [3.793, 6.263, 21.3], [8.815, 7.37, 13.602], [7.147, 6.281, 21.269], [8.972, 7.088, 23.016], [8.963, 9.659, 23.696], [2.019, 7.376, 20.807], [2.906, 0.913, 14.529], [0.252, 2.409, 18.805], [4.311, 7.521, 17.537], [7.368, 10.207, 16.004], [5.908, 7.49, 16.523], [3.442, 8.671, 16.606], [7.286, 0.177, 18.579], [0.62, 7.777, 16.689], [3.174, 0.264, 18.523], [3.535, 5.604, 14.423], [5.524, 8.449, 18.771], [5.104, 1.434, 16.558], [9.934, 6.974, 17.659], [0.186, 4.363, 19.68], [0.459, 9.772, 15.102], [5.209, 3.412, 13.649], [4.954, 1.504, 14.335], [0.204, 5.304, 11.267], [2.972, 6.063, 12.694], [5.426, 5.807, 19.346], [0.876, 0.239, 12.555], [1.678, 9.207, 18.081], [3.907, 8.823, 21.184], [1.085, 0.661, 14.349], [3.678, 5.844, 17.02], [8.303, 0.643, 14.28]]}, "structure_after_r2SCAN": {"cell_angstrom": [10.5, 10.5, 31.0], "elements": "Si O Si O O O O Si Si Si O Si Si O O O O O Si O O O Si Si O O Si O O Si Si O Si O O O O O Si O O Si O O O O O Si Si O O O O Si Si O O O O O O Si Si O O O O Si O Si O O O Hf Hf O Hf Hf O Hf Hf O O O O O O O O O Hf Hf Hf O O O O O O O Hf Hf Hf Hf O O O O Hf O O O Hf O O Hf O O O O O Hf O O O O O Hf O O O O Hf O Hf Hf Hf Hf O O O O O Hf O O Mo O O O O O O O O O Mo Yb O O Yb O Mo O O Yb O Mo O Yb", "tags": "11111001000011011001110101010110000100111000010100101100000111001011101122211121121121111122211112121112121211111212221211212212111211111211122111111111111111111111111111", "positions_angstrom": [[6.908, 5.531, 10.072], [6.781, 2.45, 15.161], [1.068, 3.995, 11.102], [1.559, 7.105, 12.978], [7.322, 0.162, 10.332], [4.228, 0.771, 6.404], [3.615, 0.023, 8.759], [9.786, 6.388, 10.453], [8.544, 1.323, 6.52], [1.654, 8.799, 7.025], [7.317, 7.693, 6.502], [6.32, 3.353, 6.557], [5.904, 3.756, 14.639], [6.846, 3.914, 10.115], [10.498, 6.438, 8.946], [5.96, 8.388, 13.917], [8.3, 5.79, 10.807], [3.289, 8.769, 6.856], [4.272, 9.977, 7.374], [4.321, 7.292, 12.423], [8.628, 9.723, 12.87], [9.864, 5.329, 17.45], [1.027, 1.058, 6.236], [5.646, 2.959, 9.588], [3.034, 5.487, 8.421], [5.398, 1.69, 10.54], [7.544, 6.204, 7.144], [9.656, 7.854, 11.165], [8.376, 9.32, 8.385], [6.144, 0.523, 11.376], [3.548, 4.721, 15.754], [3.107, 3.1, 7.531], [0.102, 6.146, 7.366], [7.594, 2.522, 5.972], [7.888, 10.376, 6.105], [0.255, 2.624, 11.481], [9.104, 5.886, 6.837], [1.35, 9.315, 8.566], [0.468, 1.048, 11.195], [9.829, 0.373, 10.278], [2.185, 4.296, 12.288], [2.081, 4.222, 8.066], [1.308, 1.248, 7.841], [0.946, 4.78, 7.058], [2.177, 1.953, 5.458], [2.622, 3.454, 15.867], [8.712, 1.345, 8.165], [5.563, 8.341, 12.333], [7.343, 9.203, 7.105], [6.665, 4.953, 6.564], [6.524, 0.952, 12.903], [1.139, 9.95, 5.978], [5.095, 9.771, 11.684], [3.936, 5.389, 9.777], [8.544, 0.18, 9.289], [5.803, 9.532, 7.496], [6.145, 2.661, 8.035], [0.892, 7.412, 6.716], [7.179, 6.339, 8.723], [-0.163, 7.569, 19.119], [1.472, 3.777, 9.528], [10.01, 1.418, 17.48], [2.012, 0.276, 8.953], [4.918, 3.121, 5.72], [2.878, 6.082, 10.771], [10.025, 1.533, 5.876], [1.866, 0.84, 10.421], [8.51, 8.243, 12.288], [4.283, 3.801, 9.814], [3.613, 2.255, 6.23], [5.354, 6.048, 10.256], [6.981, 7.982, 11.601], [1.374, 9.619, 23.57], [8.38, 7.948, 24.7], [-0.359, 5.511, 23.092], [-0.39, 1.19, 22.361], [8.407, 2.596, 22.505], [6.999, 6.879, 14.667], [8.39, 4.522, 23.597], [3.273, 4.52, 19.804], [4.868, 7.529, 20.75], [6.631, 6.703, 24.828], [6.471, 8.748, 21.006], [6.661, 1.226, 22.35], [4.878, 1.556, 24.274], [1.098, 9.45, 20.283], [8.356, 1.637, 20.574], [8.673, 1.522, 16.61], [8.813, 9.534, 20.738], [5.138, 4.402, 15.967], [3.121, 0.22, 24.107], [6.622, 0.22, 24.119], [4.878, 7.956, 24.694], [2.575, 7.586, 18.872], [2.953, 3.7, 21.815], [10.029, 10.472, 18.282], [1.385, 1.57, 20.653], [3.133, 9.142, 25.41], [4.906, 3.489, 20.434], [8.381, 1.552, 24.29], [-0.389, 0.561, 20.294], [2.834, 1.848, 17.066], [2.946, 0.189, 20.42], [3.141, 5.515, 23.09], [1.415, 5.352, 19.77], [1.38, 1.556, 24.272], [8.298, 5.535, 19.588], [1.369, 7.049, 22.893], [6.486, 4.568, 19.78], [3.128, 1.217, 22.335], [7.926, 7.97, 18.68], [7.951, 7.398, 16.36], [1.36, 2.582, 22.497], [4.891, 4.528, 23.587], [6.816, 3.242, 18.345], [-0.38, 0.218, 24.117], [4.871, 7.048, 22.888], [3.13, 6.701, 24.831], [6.723, 5.023, 14.076], [-0.374, 9.138, 25.419], [10.08, 1.979, 14.252], [6.656, 8.856, 17.398], [6.62, 9.141, 25.419], [4.911, 0.859, 20.609], [1.39, 4.526, 23.589], [-0.369, 6.697, 24.837], [6.876, 3.743, 21.772], [6.646, 5.512, 23.09], [-0.374, 3.691, 21.798], [0.861, 1.38, 16.558], [2.91, 3.087, 18.554], [4.88, 9.621, 23.558], [6.687, 1.713, 17.143], [-0.392, 6.466, 21.276], [6.887, 0.157, 20.526], [8.322, 7.502, 20.716], [4.866, 2.43, 22.171], [1.377, 7.951, 24.699], [3.215, 6.236, 21.191], [8.515, 7.192, 13.551], [6.553, 6.254, 21.172], [8.384, 7.045, 22.892], [8.374, 9.615, 23.573], [1.44, 7.326, 20.7], [2.659, 0.812, 14.802], [-0.361, 2.422, 18.739], [3.835, 7.465, 17.471], [6.82, 10.229, 15.901], [5.397, 7.46, 16.416], [2.935, 8.619, 16.543], [6.781, 0.141, 18.508], [0.091, 7.835, 16.6], [2.677, 0.232, 18.431], [3.382, 5.574, 14.374], [5.037, 8.433, 18.675], [4.735, 1.431, 16.555], [9.424, 7.008, 17.586], [-0.415, 4.404, 19.553], [-0.152, 9.954, 15.044], [4.765, 3.051, 13.755], [4.82, 1.097, 14.384], [0.156, 5.302, 11.243], [2.848, 6.102, 12.658], [4.865, 5.798, 19.232], [0.812, 0.308, 12.616], [1.219, 9.153, 18.002], [3.396, 8.837, 21.083], [0.812, 0.744, 14.419], [3.215, 5.787, 16.979], [8.179, 0.608, 14.37]]}, "run_times": ["melt and quench of 2 cells with the learned potential PET-MAD, 64 runs (170 atoms): 2,215 to 4,688 s each on 4 vCPUs (AMD EPYC, Intel Xeon).", "r²SCAN relaxation in VASP, 128 runs (170 atoms): 1,305 to 7,396 s each on 16 vCPUs (AMD EPYC, Intel Xeon).", "HSE06 single point in VASP, 4 runs (170 atoms): 1,923 to 3,424 s each on 16 vCPUs (AMD EPYC, Intel Xeon)."]}